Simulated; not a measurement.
{"formula": "SnNbS2", "space_group": "P6_3/mmc", "property": "surface energy and work function", "of": {"face": "(1 0 -1 1)", "termination": "half a plane of Sn, with S at 0.46 Å beneath it as cut"}, "method": {"name": "r²SCAN on a slab", "program": "dft", "known_error": "In our r²SCAN tests, work functions were 0.2 eV too low on average and up to 0.7 (37 faces of 16 crystals), and five elements' mean surface energies within 21% of measurement; compounds' are untested."}, "notes": ["The surface stress is rough: in our test on one face of a metal, it went from 0.8 to 1.9 N/m with the mesh and the thickness.", "The cut leaves half of one plane on each side, and a face that ends in a whole plane can have very different values.", "The cut breaks 6.8 Nb–Nb (3.34 Å), 6.8 Nb–S (2.48 Å) and 1.7 Sn–S (2.81 Å) bonds per nm², besides 6.8 Sn–Sn (3.34 Å) contacts, for the two new faces together.", "The slab is bare and stoichiometric. A learned potential (PET-OMat) chose its cut and starting positions, from which r²SCAN relaxed it, with its middle held. A reconstruction may have been missed, and no other thickness was tried.", "The values leave out spin–orbit coupling."], "caution": "Some of these results are doubtful; see the notes after them.", "structure": {"cell": {"a": 3.345, "c": 17.426}, "sites": [["Sn", "2a", 0, 0, 0], ["Nb", "2c", "1/3", "2/3", 0.25], ["S", "4e", 0, 0, 0.161]], "relaxed_in": "r²SCAN", "starting_structure": "a measured one from the Crystallography Open Database", "slab": {"atoms": 64, "thickness_A": 11.4, "surface_cell": {"a": 3.35, "b": 35.33, "gamma": 90.0}}}, "values": {"surface_energy_J_per_m2": 1.05, "work_function_eV": 4.46, "tensile_surface_stress_averaged_over_directions_N_per_m": -0.1, "outer_atoms_move_out_from_slab_middle_A": {"Sn": -0.43}}, "ground_state": {"method": "r²SCAN", "program": "dft", "energy_above_hull_meV_per_atom": 0, "magnetic_order": "none"}, "notes_on_the_results": {"notes": ["The final run, on a finer mesh than the relaxation's, leaves forces of up to 0.09 eV/Å, so the moves are rough.", "Another cut of this face gives 1.05 J/m², as the mean of its two sides.", "Another cut of this face gives 0.91 J/m², as the mean of its two sides."]}, "run_times": {"this_property": ["The learned potential PET-OMat, first guess at the structure, which DFT may not use (8 atoms): 10 s on 4 vCPUs (Intel Xeon).", "The learned potential PET-OMat, screening and relaxations of candidate slabs, 3 runs (at most 112 atoms): from 53 s (1 face) to 4.3 min (13 faces) on 16 vCPUs (AMD EPYC), summing to 6.7 min.", "r²SCAN relaxation in a fixed cell (8 atoms, 121 k-points, cell with vacuum, 4 steps): 21 s on 4 vCPUs (AMD EPYC).", "r²SCAN relaxation in a fixed cell, 4 runs (cell with vacuum): from 35 s (32 atoms, 33 k-points, 6 steps) to 7.0 min (64 atoms, 18 k-points, 14 steps) on 16 vCPUs (AMD EPYC), summing to 12 min.", "r²SCAN single point, 4 runs (8 atoms): from 18 s (289 k-points, cell with vacuum) to 2.0 min (1,564 k-points) on 4 vCPUs (AMD EPYC), summing to 4.0 min.", "r²SCAN single point, 6 runs: from 46 s (16 atoms, 828 k-points) to 3.7 min (64 atoms, 36 k-points, cell with vacuum) on 16 vCPUs (AMD EPYC), summing to 9.7 min.", "Together these used 7.9 vCPU-hours.", "These runs were for 5 cuts of its faces together."]}}